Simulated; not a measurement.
{"formula": "Ir3Pd", "space_group": "I4/mmm", "property": "plasma frequency and Fermi velocity", "method": {"name": "r²SCAN", "program": "The DFT code and BoltzTraP2 26.3.1", "known_error": "In our tests on 28 metals, its plasma frequencies missed the measured ones by 13% in the median and were mostly too high, most of all in the magnets Fe and FeSn, at 1.7 and 2.6 times the measured."}, "notes": ["BoltzTraP2 interpolated the bands from 2041 irreducible k-points. The sums over the Fermi surface are at 300 K, without spin–orbit coupling. The plasma frequency is Drude's, unscreened. All electrons are taken to have one mean free path λ, which isn't calculated. Correlations that make electrons heavier are left out."], "structure": {"cell": {"a": 3.845, "c": 7.74}, "sites": [["Ir", "2a", 0, 0, 0], ["Ir", "4d", 0, 0.5, 0.25], ["Pd", "2b", 0, 0, 0.5]], "relaxed_in": "r²SCAN", "starting_structure": "a calculated one from the Alexandria database"}, "values": {"plasma_frequency_eV": 6.82, "rms_fermi_velocity_1e5_m_per_s": 4.63, "resistivity_times_mean_free_path_1e-16_ohm_m2": 5.46, "lowest_plasma_frequency_eV": 4.99, "highest_plasma_frequency_eV": 7.57, "resistivity_times_mean_free_path_along_best_axis_1e-16_ohm_m2": 4.59, "resistivity_times_mean_free_path_along_worst_axis_1e-16_ohm_m2": 8.85}, "ground_state": {"method": "r²SCAN", "program": "dft", "energy_above_hull_meV_per_atom": 127, "magnetic_order": "none"}, "notes_on_the_results": {"notes": ["The plasma frequency is 7.57 eV in the ab plane and 4.99 along c, with a root mean square of 6.82. On their own k-mesh, these sums have 1.19 states per eV and atom at the Fermi level.", "The resistivity times λ is 4.59 × 10⁻¹⁶ Ω m² in the ab plane and 8.85 along c, with a harmonic mean of 5.46."]}, "run_times": {"this_property": ["r²SCAN single point with band energies, 6 runs (4 atoms, 800 k-points): from 11 s (bands at 163 k-points) to 20 s (bands at 851 k-points) on 4 vCPUs (Intel Xeon), summing to 96 s.", "r²SCAN single point with band energies, 2 runs (4 atoms, 800 k-points): 9 s (bands at 1,021 k-points) and 10 s (bands at 1,020 k-points) on 16 vCPUs (Intel Xeon).", "BoltzTraP2, band interpolation and Boltzmann transport, 4 runs (4 atoms, 6 bands): from 12 s (163 irreducible k-points) to 57 s (2,041 irreducible k-points) on 4 vCPUs (AMD EPYC), summing to 1.8 min.", "Together these used 19 vCPU-minutes."]}}